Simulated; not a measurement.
{"formula": "TcIBr3", "space_group": "Cc", "property": "relaxed structure and formation energy", "method": {"name": "r²SCAN+rVV10", "program": "dft", "known_error": "On crystals of molecules or chains in our tests, it missed measured formation enthalpies by 0.07 eV per atom and volumes by 3% on average. Its competing phases and elements may have used any of our builds. Put on one zero, their energies agreed within 0.13 meV per atom in nine of ten, but about one magnetic run in fifty ended in another state."}, "notes": ["The values with spin–orbit coupling rest on a further run, with no atom moved and the spins started along c. All the others leave it out.", "The hull is built from a list of measured and predicted phases of these elements, in the same method. Most of those were relaxed by a learned potential and then loosely by DFT, which in a few left the potential's cell as it was.", "In our tests the cohesive energies of 22 transition metals missed by 0.4 eV per atom on average, and a compound carries its elements' errors in proportion.", "The density takes Tc's mass number as 98.", "A label such as Br1 counts that element's sites, in the structure's order.", "The formation energy is relative to hcp Tc, solid I₂ and solid Br₂.", "Our list of phases has no other structure of this formula, so none was compared.", "Technetium has no stable isotope, so this crystal is radioactive.", "Its gap is called direct or indirect in the zone of the magnetic cell, which is twice as large as the crystal's primitive cell and folds its bands.", "Without a U, the gap in r²SCAN+rVV10 of a compound with moments on an open d shell can be several times too narrow.", "With spin–orbit coupling a gap in r²SCAN+rVV10 is usually too narrow, so it needn't be nearer the real one than the gap without.", "r²SCAN+rVV10 can choose the wrong magnetic order, or give one to a crystal that really has none."], "values": {"formation_energy_eV_per_atom": -0.472, "energy_above_hull_meV_per_atom": 6, "cohesive_energy_eV_per_atom": 2.98, "band_gap_eV": 1.15, "gap_is_direct": false, "least_direct_gap_eV": 1.18, "density_g_per_cm3": 4.99, "volume_Å3_per_atom": 30.94, "magnetic_order": "antiferromagnetic", "kind_of_order_is_decided_in_this_method": true, "net_moment_μB_per_formula_unit": 0.0, "formation_energy_with_spin_orbit_eV_per_atom": -0.47, "band_gap_with_spin_orbit_eV": 1.02, "dimensions_of_bonding": 1, "is_polar": true, "nearest_neighbours_Å": {"Tc–Br": 2.41, "Tc–I": 2.59}, "neighbours": {"Tc": "5 Br at 2.41 to 2.66 Å and 1 I at 2.59 Å [TcBr₅I octahedron, uneven bonds, angles 84 to 95°]", "I": "1 Tc at 2.59 Å", "Br1": "2 Tc at 2.53 and 2.64 Å (96° apart)", "Br2": "1 Tc at 2.41 Å", "Br3": "2 Tc at 2.53 and 2.66 Å (95° apart)"}, "shortest_distances_of_other_pairs_Å": {"Tc–Tc": 3.83}, "lowest_mixture_of_other_formulas": [{"formula": "TcBr4", "space_group": "Pbca", "share_of_atoms": 0.75, "formation_energy_eV_per_atom": -0.566, "structure_is_from": "the Materials Project"}, {"formula": "TcI4", "space_group": "Pbca", "share_of_atoms": 0.25, "formation_energy_eV_per_atom": -0.215, "structure_is_by_analogy": true}], "energy_above_that_mixture_meV_per_atom": 6}, "structure": {"cell": {"a": 7.506, "b": 15.547, "c": 6.373, "beta": 123.68}, "sites": [["Tc", "4a", 0, 0.0685, 0], ["I", "4a", 0.2557, 0.1818, 1.0051], ["Br", "4a", 0.2272, 0.0559, 0.4764], ["Br", "4a", 0.2625, 0.3256, 0.4949], ["Br", "4a", 0.2685, 0.4444, 0.0242]], "relaxed_in": "r²SCAN+rVV10", "before_relaxation": {"source": "a calculated one from the Alexandria database", "space_group": "Cc", "cell": {"a": 8.023, "b": 16.69, "c": 6.499, "beta": 119.15}, "sites": [["Tc", "4a", 0, 0.0649, 0], ["I", "4a", 0.2346, 0.1727, 0.9959], ["Br", "4a", 0.2024, 0.0506, 0.4478], ["Br", "4a", 0.2795, 0.3377, 0.511], ["Br", "4a", 0.2969, 0.4474, 0.0538]]}}, "notes_on_the_results": {"notes": ["DFT reaches this structure both by itself and after a learned potential has taken the relaxation's first steps. No distortion of lower symmetry was looked for, except any that an order of spins or orbitals brings, so the crystal may be unstable against one.", "Through its 1 I and 5 Br, Tc shares edges with 2 Tc.", "The strongest bonds, judged by their lengths, form chains, and the shortest contact between those is I–Br at 3.82 Å."]}, "run_times": {"relaxation_and_ground_state": ["The learned potential PET-MAD, first guess at the structure, which DFT may not use (10 atoms): 10 s on 4 vCPUs (Intel Xeon).", "r²SCAN+rVV10 single point, 7 runs (10 atoms): from 24 s (40 k-points, light settings) to 52 s (48 k-points, spin-polarised, light settings) on 4 vCPUs (Intel Xeon), summing to 4.4 min.", "r²SCAN+rVV10 single point, 16 runs (spin-polarised): from 9 s (10 atoms, 48 k-points, light settings) to 28 s (20 atoms, 24 k-points, light settings) on 16 vCPUs (Intel Xeon), summing to 4.2 min.", "r²SCAN+rVV10 relaxation, 6 runs (spin-polarised): from 15 s (10 atoms, 36 k-points, 2 steps) to 78 s (20 atoms, 72 k-points, 2 steps) on 16 vCPUs (Intel Xeon), summing to 4.3 min.", "r²SCAN+rVV10 single point with band energies, 4 runs (20 atoms, spin-polarised): from 17 s (12 k-points, bands at 14 k-points) to 2.2 min (72 k-points, bands at 95 k-points) on 16 vCPUs (Intel Xeon), summing to 5.2 min.", "r²SCAN+rVV10+SOC single point with band energies, 2 runs (20 atoms, 12 k-points): 44 s (with a search for the band edges over many further k-points) and 79 s (bands at 14 k-points) on 16 vCPUs (Intel Xeon).", "Together these used 4.5 vCPU-hours."]}}